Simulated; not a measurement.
{"step": "CH2C(C)NCHC* → CHC(C)NCHC* + H*", "face": "Ni(111)", "about": "Part of a network of reactions for the thermal atomic layer deposition of Ni on itself. The slab was cut from the crystal at rev-vdW-DF2's lattice (a = 3.497 Å), and is 6.1 Å thick, with its lowest 50% of atoms held. It's a magnet in rev-vdW-DF2, with up to 0.7 μB on an atom, and the learned potentials that proposed its structures take no spin. In rev-vdW-DF2's tests of this slab with Cl, CO and an adatom, a finer k-mesh than the energies' moved an energy of adsorption by up to 0.01 eV (0.8%), a wider cell (where the site was the same) by 0.007 eV (0.4%), and more held layers by 0.01 eV (0.6%), where the percentages are of those energies' mean size. r²SCAN+rVV10 makes the clean slab a stronger magnet than rev-vdW-DF2 does (0.81 μB an atom against 0.65), and can stand apart on it: counted from CH₄ and H₂, it puts a C atom 0.48 eV higher, against at most 0.13 on the pure metals without spin.", "method": "Plane-wave PAW DFT in our DFT code. rev-vdW-DF2 made the structures and vibrations, from starts that learned potentials proposed, and r²SCAN+rVV10, optB88-vdW and RPBE are single points on those structures. optB88-vdW is close kin to rev-vdW-DF2, so their agreement shows little, and RPBE has no dispersion, so it binds large fragments too weakly. A star marks what is adsorbed. Each fragment is alone in its cell on a clean face, where a film that grows is crowded and rough. Energies are electronic, with no zero-point energy unless they say so. The slab is Ni64, with its lowest 32 atoms held, in a cell of 0.85 nm² by 22.5 Å, with a dipole correction. Its k-mesh is 2×2 shifted for structures and 3×3 shifted for energies, which are extrapolated from a Gaussian smearing of 0.2 eV. Each energy had a search for lower electronic states. rev-vdW-DF2's also tested for a magnet, and the other methods have spin only where it found one. Wavenumbers are with the slab held still, so by the reduced mass the stretch of a bond to one of its atoms is too low, by up to about half where that atom is much the lighter. Reactants and products are each at their lowest found, and apart, from runs that aren't among those timed here. Atoms count as bonded within 1.22 times the sum of their covalent radii plus 0.1 Å, and hollows of different stacking aren't told apart.", "search": "The learned potential PET-MAD began 18 scans and 40 guesses with the bonds half made, and refined the lowest, which it also tried at 24 other places. Another learned potential climbed from 32 copies of the lowest tops. DFT tried 4 of the lowest paths, and a lower one may exist. Moves between sites and conformers are taken to be faster than the step. One calculator jumped between all these structures, which is the likely cause of any warning on its trajectory's energy.", "known_errors": ["Against 15 barriers of small molecules on Ru, Rh, Ir and NiAl, derived from measurements (three are those of functionals that match molecular beams, one of them RPBE), the mean absolute error was 0.41 eV (46% of the mean size) in rev-vdW-DF2, 0.50 (55%) in r²SCAN+rVV10, 0.35 (39%) in optB88-vdW and 0.16 (18%) in RPBE. On average rev-vdW-DF2 put the 7 from the gas 0.56 eV (77%) too low, the 5 splittings on the surface 0.29 eV (31%) too low and the 3 recombinations 0.28 eV (22%) too high. In rev-vdW-DF2, 29 differences between them of over 0.2 eV (0.87 on average) were 58% off, and 86% had the right sign. So rev-vdW-DF2 missed our pass mark (0.2 eV and 25%, with differences under 50% off and 85% right in sign). RPBE met it. Trends between faces are barely tested. No measured case had a halogen, a precursor or a large ligand, or was on Mo or a silicide.", "A random 162 steps were searched again on PET-MAD alone, about three times as hard and from another seed. In rev-vdW-DF2 its top was over 0.1 eV lower (about 14% of a typical barrier) in 24, and that much higher in 11. Only 10 of the lower ones were converged saddles that lead to the products, and those were at most 0.5 eV lower.", "As a test of the program alone, VASP made r²SCAN+rVV10 single points on the same structures for 1099 steps of smaller fragments without spin. Its barriers differed from our DFT code's by a mean 0.004 eV (0.6% of their mean size), and by at most 0.03."], "outcome": "The top is a saddle that was converged on DFT's forces, with a negative curvature along its mode. DFT relaxations from its two sides gave the structures before and after it. Those could stop at 0.05 eV/Å, so either may be a shelf and no true minimum.", "top_above_the_reactants_eV": {"rev-vdW-DF2": 0.65, "r²SCAN+rVV10": 0.73, "optB88-vdW": 0.7, "RPBE": 0.75, "range": "0.10 eV, 14% of their mean size (0.08 eV without RPBE)"}, "reaction_energy_eV": {"rev-vdW-DF2": 0.08, "r²SCAN+rVV10": 0.18, "optB88-vdW": 0.12, "RPBE": 0.17, "range": "0.10 eV, 73% of their mean size (0.10 eV without RPBE)", "signs": "agree"}, "rates": {"about": "By transition-state theory, at kT/h over the highest in free energy of the top and the two sides, with no tunnelling, diffusion or count of equivalent paths. Where two fragments meet, a constant is per site, and is to be multiplied by both coverages. The adsorbate's atoms vibrate harmonically on a rigid slab, with imaginary modes and those under 50 cm⁻¹ raised to that, which understates the entropy of what is loosely bound.", "°C": [200, 300, 400], "forward": {"rev-vdW-DF2_zero_point_change_to_the_top_eV": -0.15, "rev-vdW-DF2_prefactor_over_the_top_at_300_°C_per_s": "9.9e+12", "log10_rate_constant_per_s": {"rev-vdW-DF2": [7.5, 8.6, 9.3], "r²SCAN+rVV10": [6.7, 7.9, 8.7], "optB88-vdW": [7.0, 8.1, 8.9], "RPBE": [6.5, 7.7, 8.6], "range": [1.0, 0.9, 0.7], "range_without_RPBE": [0.8, 0.7, 0.6]}}, "backward": {"rev-vdW-DF2_zero_point_change_to_the_top_eV": -0.03, "rev-vdW-DF2_prefactor_over_the_top_at_300_°C_per_s": "1.6e+13", "log10_rate_constant_per_s": {"rev-vdW-DF2": [7.3, 8.4, 9.2], "r²SCAN+rVV10": [7.5, 8.6, 9.3], "optB88-vdW": [7.2, 8.3, 9.1], "RPBE": [7.3, 8.4, 9.1], "range": [0.3, 0.3, 0.2], "range_without_RPBE": [0.3, 0.3, 0.2]}}}, "in_rev-vdW-DF2": {"apart": {"CH2C(C)NCHC*": "C to 3 Ni (×3); C to 1 Ni", "CHC(C)NCHC*": "C to 3 Ni (×3); C to 1 Ni", "H*": "H to 3 Ni"}, "along_the_path": {"before": {"eV_against_the_top_on_the_structures_mesh": -0.65, "parting_C7–H9_Å": 1.13, "bonded": "C to 3 Ni (×3); C to 1 Ni"}, "top": {"eV_against_the_top_on_the_structures_mesh": 0.0, "parting_C7–H9_Å": 1.78, "bonded": "C to 3 Ni (×3); C to 1 Ni; H to 1 Ni"}, "after": {"eV_against_the_top_on_the_structures_mesh": -0.55, "parting_C7–H9_Å": 2.92, "bonded": "C to 3 Ni (×3); C to 1 Ni; H to 3 Ni"}}, "at_the_top": {"bonds_to_the_slab_Å": {"C1–Ni(s)": [1.83, 1.84, 1.9], "C5–Ni(s)": [2.03], "C6–Ni(s)": [1.82, 1.84, 1.92], "C7–Ni(s)": [1.91, 2.12, 2.19], "H9–Ni(s)": [1.49]}, "own_bonds_Å": {"C1–C2": 1.46, "C2–H3": 1.1, "C2–N4": 1.29, "N4–C5": 1.38, "C5–C6": 1.45, "C5–C7": 1.46, "C7–H8": 1.11}, "bader_charge_e": -1.13, "bader_charges_e": {"C1": -0.46, "C2": 0.66, "H3": 0.08, "N4": -1.09, "C5": 0.35, "C6": -0.42, "C7": -0.29, "H8": 0.08, "H9": -0.04}, "work_function_eV": {"clean": 5.33, "with_it": 5.07}, "d_band_centre_of_the_bonded_atoms_when_clean_eV": -1.46, "moment_of_the_cell_μB": {"clean": 41.45, "with_it": 37.17}, "largest_move_of_a_slab_atom_Å": 0.22, "wavenumbers_cm-1": "793i 154 205 226 249 346 352 399 445 472 505 551 585 627 702 735 880 892 1031 1056 1151 1215 1303 1480 1855 2920 3001", "structure_Å": "C1 0.00 0.00 1.20; C2 0.45 0.33 2.55; H3 -0.19 0.00 3.38; N4 1.54 0.95 2.87; C5 2.44 1.44 1.93; C6 2.25 2.66 1.19; C7 3.60 0.66 1.54; H8 3.87 -0.16 2.24; H9 5.03 1.72 1.55; Ni(s) -1.39 -0.82 0.20; Ni(s) 1.05 -0.92 0.01; Ni(s) -0.25 1.36 0.00; Ni(s) 2.22 1.20 -0.07; Ni(s) 1.01 3.48 0.12; Ni(s) 3.48 3.47 0.08; Ni(s) 3.53 -0.88 0.07; Ni(s) 4.75 1.28 0.15"}}, "run_times": ["a search for a fragment's poses with the learned potential PET-MAD (73 atoms): 608 s on 16 vCPUs (Intel Xeon).", "a search for a step's saddles with the learned potential PET-MAD (73 atoms): 723 s on 16 vCPUs (AMD EPYC).", "rev-vdW-DF2 search for a saddle and its ends in our DFT code, with the learned potential PET-MAD choosing the steps, 2 runs (73 atoms): 602 to 1,268 s each on 16 vCPUs (AMD EPYC, Intel Xeon).", "rev-vdW-DF2 relaxation of a slab in our DFT code (64 atoms): 78 s on 16 vCPUs (AMD EPYC).", "rev-vdW-DF2 single point on a slab in our DFT code, with a search for lower electronic states, 3 runs (64 to 73 atoms): 145 to 272 s each on 16 vCPUs (AMD EPYC, Intel Xeon).", "r²SCAN+rVV10 single point on a slab in our DFT code, with a search for lower electronic states, 2 runs (64 to 73 atoms): 443 to 550 s each on 16 vCPUs (AMD EPYC, Intel Xeon).", "optB88-vdW single point on a slab in our DFT code, with a search for lower electronic states, 2 runs (64 to 73 atoms): 158 to 166 s each on 16 vCPUs (AMD EPYC).", "RPBE single point on a slab in our DFT code, with a search for lower electronic states, 2 runs (64 to 73 atoms): 172 to 316 s each on 16 vCPUs (Intel Xeon).", "searches for saddles and their ends with a learned potential, and not DFT (73 atoms): 16 s on one shared H100.", "rev-vdW-DF2 force constants of an adsorbate by finite differences in our DFT code, 2 runs (73 atoms): 451 to 1,539 s each on 16 vCPUs (AMD EPYC, Intel Xeon)."]}